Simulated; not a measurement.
{"material": "amorphous Al₀.₈Ca₀.₂O₁.₄ on 4H-SiC", "family": "amorphous insulators on GaN and silicon carbide", "design": {"channel": "4H-SiC", "host": "Al", "guest": "Ca", "share": 0.2, "nitrogen": 0}, "what": "one periodic stack of amorphous Al₀.₈Ca₀.₂O₁.₄ and 4H-SiC(0001), with two interfaces", "formula": "Al36Ca9C120H24O75Si120", "method": "Quenched from the melt with the learned potential PET-MAD, and partly relaxed in r²SCAN with the channel's inner planes held. The barriers use this stack's line-up, HSE06 edges for the channel, and dielectric-dependent PBE0 edges for the vibrating glass. The channel is two mirrored halves, whose backs are capped with hydrogen and face each other across a gap.", "check_against_measurements": {"summary": "Barriers for holes were compared with 18 photoemission values from three groups, mostly of simple oxides on GaN. A change of insulator within one group's values was 0.63 eV off, against 1.03 eV for predicting no change, but among the metal oxides alone it was hardly better than predicting no change. Barriers for electrons failed the same check (1.6 eV off, no better than no change), and oxynitrides, the interface's own dipole and the other properties are unchecked.", "properties": {"barrier for holes": {"bar": "missed, with an error in a change of 0.63 eV, where 0.5 was allowed and predicting no change gives 1.03", "least_change_taken_as_resolved": "0.65 eV"}}, "failed": {"barrier for electrons": "an error in a change of 1.63 eV, against a bar of 0.50 and 1.60 for predicting no change"}}, "known_limit": "Against 12 measured cases on GaN and SiC, ten of this method's conduction edges were within about 0.8 eV, as often high as low. MgO's was about 3 eV too low, and that of an oxide of Al and Ti 1.5 eV too high. So a change in the barrier for electrons between insulators was no better than predicting none.", "caveats": ["By our own rule, a cell is partly crystallised if its cations' strongest Bragg peak is over half a perfect crystal's. Glassy ones have 0.15 to 0.4 of it, and some lie between.", "The hybrid's gaps of these glasses can miss those of real films by about 2 eV either way. Silica's is 9.9 eV against a measured 8.9 (Afanas'ev and Stesmans, 2000), and MgO's barriers on GaN are 2.3 eV for holes and 0.1 for electrons, against a measured 1.2 and 2.8 (Supardan and colleagues, 2019)."], "against_photoemission": "This very pair wasn't compared. In the check's Al₂O₃ on 4H-SiC, the insulator's conduction edge over the channel's valence edge is 0.82 eV below one group's measured value, and the barrier for holes is 0.71 eV above one group's measured value. This design may miss by another amount.", "quench_ps": 13.8, "partly_crystallised": false, "strongest_bragg_peak_of_the_cations": 0.222, "barriers_ev": {"electrons": 0.919, "holes": 2.918}, "r2scan_gap_at_one_k_point_ev": 2.725, "largest_force_left_ev_angstrom": 0.055, "structure_from_learned_potential": {"lattice_angstrom": [[9.228, 5.328, 0.0], [-9.228, 5.328, 0.0], [0.0, 0.0, 45.305]], "sites_fractional": [["Si", 0.9945, 0.4887, 0.6054], ["Si", 0.1658, 0.8289, 0.6052], ["Si", 0.9998, 0.9951, 0.6064], ["Si", 0.1613, 0.327, 0.6063], ["Si", 0.3352, 0.6636, 0.605], ["Si", 0.3291, 0.1617, 0.6066], ["Si", 0.4918, 0.4941, 0.6047], ["Si", 0.6629, 0.8284, 0.6045], ["Si", 0.4962, 0.9955, 0.604], ["Si", 0.6621, 0.3315, 0.6061], ["Si", 0.8365, 0.6615, 0.6064], ["Si", 0.8313, 0.163, 0.6043], ["C", 0.1634, 0.6599, 0.5928], ["C", 0.3311, 0.9972, 0.5912], ["C", 0.1646, 0.163, 0.5919], ["C", 0.3272, 0.4944, 0.5908], ["C", 0.499, 0.8308, 0.5899], ["C", 0.4953, 0.3283, 0.5921], ["C", 0.6657, 0.6619, 0.5926], ["C", 0.8319, 0.9957, 0.5921], ["C", 0.6645, 0.1649, 0.5917], ["C", 0.8311, 0.4941, 0.5912], ["C", 0.9989, 0.8294, 0.5915], ["C", 0.9969, 0.3272, 0.5908], ["Si", 0.1657, 0.6653, 0.55], ["Si", 0.3327, 0.9998, 0.5494], ["Si", 0.1666, 0.1662, 0.5499], ["Si", 0.3318, 0.4987, 0.5494], ["Si", 0.4998, 0.8329, 0.5489], ["Si", 0.4988, 0.3321, 0.5498], ["Si", 0.6667, 0.666, 0.5499], ["Si", 0.8333, 0.9993, 0.5496], ["Si", 0.6665, 0.1669, 0.5495], ["Si", 0.833, 0.499, 0.5496], ["Si", 0.9998, 0.8327, 0.5497], ["Si", 0.9995, 0.3324, 0.5492], ["C", 0.1667, 0.5, 0.5355], ["C", 0.3333, 0.8333, 0.5355], ["C", 0.1667, 1.0, 0.5355], ["C", 0.3333, 0.3333, 0.5355], ["C", 0.5, 0.6667, 0.5355], ["C", 0.5, 0.1667, 0.5355], ["C", 0.6667, 0.5, 0.5355], ["C", 0.8333, 0.8333, 0.5355], ["C", 0.6667, 1.0, 0.5355], ["C", 0.8333, 0.3333, 0.5355], ["C", 0.0, 0.6667, 0.5355], ["C", 0.0, 0.1667, 0.5355], ["Si", 0.1667, 0.5, 0.4937], ["Si", 0.3333, 0.8333, 0.4937], ["Si", 0.1667, 1.0, 0.4937], ["Si", 0.3333, 0.3333, 0.4937], ["Si", 0.5, 0.6667, 0.4937], ["Si", 0.5, 0.1667, 0.4937], ["Si", 0.6667, 0.5, 0.4937], ["Si", 0.8333, 0.8333, 0.4937], ["Si", 0.6667, 1.0, 0.4937], ["Si", 0.8333, 0.3333, 0.4937], ["Si", 0.0, 0.6667, 0.4937], ["Si", 0.0, 0.1667, 0.4937], ["C", 0.1667, 0.6667, 0.4798], ["C", 0.3333, 0.0, 0.4798], ["C", 0.1667, 0.1667, 0.4798], ["C", 0.3333, 0.5, 0.4798], ["C", 0.5, 0.8333, 0.4798], ["C", 0.5, 0.3333, 0.4798], ["C", 0.6667, 0.6667, 0.4798], ["C", 0.8333, 0.0, 0.4798], ["C", 0.6667, 0.1667, 0.4798], ["C", 0.8333, 0.5, 0.4798], ["C", 0.0, 0.8333, 0.4798], ["C", 0.0, 0.3333, 0.4798], ["Si", 0.1667, 0.6667, 0.4381], ["Si", 0.3333, 0.0, 0.4381], ["Si", 0.1667, 0.1667, 0.4381], ["Si", 0.3333, 0.5, 0.4381], ["Si", 0.5, 0.8333, 0.4381], ["Si", 0.5, 0.3333, 0.4381], ["Si", 0.6667, 0.6667, 0.4381], ["Si", 0.8333, 0.0, 0.4381], ["Si", 0.6667, 0.1667, 0.4381], ["Si", 0.8333, 0.5, 0.4381], ["Si", 0.0, 0.8333, 0.4381], ["Si", 0.0, 0.3333, 0.4381], ["C", 1.0, 0.5, 0.4244], ["C", 0.1667, 0.8333, 0.4244], ["C", 0.0, 0.0, 0.4244], ["C", 0.1667, 0.3333, 0.4244], ["C", 0.3333, 0.6667, 0.4244], ["C", 0.3333, 0.1667, 0.4244], ["C", 0.5, 0.5, 0.4244], ["C", 0.6667, 0.8333, 0.4244], ["C", 0.5, 1.0, 0.4244], ["C", 0.6667, 0.3333, 0.4244], ["C", 0.8333, 0.6667, 0.4244], ["C", 0.8333, 0.1667, 0.4244], ["Si", 1.0, 0.5, 0.3826], ["Si", 0.1667, 0.8333, 0.3826], ["Si", 0.0, 0.0, 0.3826], ["Si", 0.1667, 0.3333, 0.3826], ["Si", 0.3333, 0.6667, 0.3826], ["Si", 0.3333, 0.1667, 0.3826], ["Si", 0.5, 0.5, 0.3826], ["Si", 0.6667, 0.8333, 0.3826], ["Si", 0.5, 1.0, 0.3826], ["Si", 0.6667, 0.3333, 0.3826], ["Si", 0.8333, 0.6667, 0.3826], ["Si", 0.8333, 0.1667, 0.3826], ["C", 0.1667, 0.6667, 0.3687], ["C", 0.3333, 0.0, 0.3687], ["C", 0.1667, 0.1667, 0.3687], ["C", 0.3333, 0.5, 0.3687], ["C", 0.5, 0.8333, 0.3687], ["C", 0.5, 0.3333, 0.3687], ["C", 0.6667, 0.6667, 0.3687], ["C", 0.8333, 0.0, 0.3687], ["C", 0.6667, 0.1667, 0.3687], ["C", 0.8333, 0.5, 0.3687], ["C", 0.0, 0.8333, 0.3687], ["C", 0.0, 0.3333, 0.3687], ["H", 0.1667, 0.6667, 0.345], ["H", 0.3333, 0.0, 0.345], ["H", 0.1667, 0.1667, 0.345], ["H", 0.3333, 0.5, 0.345], ["H", 0.5, 0.8333, 0.345], ["H", 0.5, 0.3333, 0.345], ["H", 0.6667, 0.6667, 0.345], ["H", 0.8333, 0.0, 0.345], ["H", 0.6667, 0.1667, 0.345], ["H", 0.8333, 0.5, 0.345], ["H", 0.0, 0.8333, 0.345], ["H", 0.0, 0.3333, 0.345], ["Si", 0.0013, 0.5063, 0.999], ["Si", 0.1734, 0.8436, 0.0012], ["Si", 0.0017, 0.0113, 0.9977], ["Si", 0.1653, 0.3367, 0.0002], ["Si", 0.3332, 0.6721, 0.0018], ["Si", 0.3336, 0.1709, 0.0004], ["Si", 0.4996, 0.5045, 0.001], ["Si", 0.6685, 0.835, 0.9974], ["Si", 0.5036, 0.0035, 0.0023], ["Si", 0.6661, 0.3353, 0.0008], ["Si", 0.8347, 0.6711, 0.9985], ["Si", 0.8265, 0.1677, 0.9996], ["C", 0.1671, 0.6724, 0.0142], ["C", 0.337, 0.006, 0.0151], ["C", 0.1679, 0.1723, 0.0137], ["C", 0.3322, 0.504, 0.0143], ["C", 0.5023, 0.8352, 0.0136], ["C", 0.5003, 0.3378, 0.0138], ["C", 0.668, 0.6699, 0.0134], ["C", 0.8319, 0.0029, 0.0128], ["C", 0.666, 0.1704, 0.0153], ["C", 0.8342, 0.5037, 0.0131], ["C", 0.0026, 0.8406, 0.012], ["C", 0.9976, 0.3359, 0.0126], ["Si", 0.1664, 0.6675, 0.0559], ["Si", 0.3337, 0.001, 0.0563], ["Si", 0.1664, 0.1673, 0.0554], ["Si", 0.3331, 0.5005, 0.056], ["Si", 0.501, 0.8334, 0.0556], ["Si", 0.5001, 0.3341, 0.0557], ["Si", 0.6673, 0.6676, 0.0552], ["Si", 0.833, 0.0002, 0.0548], ["Si", 0.6668, 0.1674, 0.0563], ["Si", 0.8336, 0.5008, 0.0552], ["Si", 0.0001, 0.8348, 0.0548], ["Si", 0.9992, 0.3334, 0.0551], ["C", 0.1667, 0.5, 0.0694], ["C", 0.3333, 0.8333, 0.0694], ["C", 0.1667, 1.0, 0.0694], ["C", 0.3333, 0.3333, 0.0694], ["C", 0.5, 0.6667, 0.0694], ["C", 0.5, 0.1667, 0.0694], ["C", 0.6667, 0.5, 0.0694], ["C", 0.8333, 0.8333, 0.0694], ["C", 0.6667, 1.0, 0.0694], ["C", 0.8333, 0.3333, 0.0694], ["C", 0.0, 0.6667, 0.0694], ["C", 0.0, 0.1667, 0.0694], ["Si", 0.1667, 0.5, 0.1112], ["Si", 0.3333, 0.8333, 0.1112], ["Si", 0.1667, 1.0, 0.1112], ["Si", 0.3333, 0.3333, 0.1112], ["Si", 0.5, 0.6667, 0.1112], ["Si", 0.5, 0.1667, 0.1112], ["Si", 0.6667, 0.5, 0.1112], ["Si", 0.8333, 0.8333, 0.1112], ["Si", 0.6667, 1.0, 0.1112], ["Si", 0.8333, 0.3333, 0.1112], ["Si", 0.0, 0.6667, 0.1112], ["Si", 0.0, 0.1667, 0.1112], ["C", 0.1667, 0.6667, 0.1251], ["C", 0.3333, 0.0, 0.1251], ["C", 0.1667, 0.1667, 0.1251], ["C", 0.3333, 0.5, 0.1251], ["C", 0.5, 0.8333, 0.1251], ["C", 0.5, 0.3333, 0.1251], ["C", 0.6667, 0.6667, 0.1251], ["C", 0.8333, 0.0, 0.1251], ["C", 0.6667, 0.1667, 0.1251], ["C", 0.8333, 0.5, 0.1251], ["C", 0.0, 0.8333, 0.1251], ["C", 0.0, 0.3333, 0.1251], ["Si", 0.1667, 0.6667, 0.1667], ["Si", 0.3333, 0.0, 0.1667], ["Si", 0.1667, 0.1667, 0.1667], ["Si", 0.3333, 0.5, 0.1667], ["Si", 0.5, 0.8333, 0.1667], ["Si", 0.5, 0.3333, 0.1667], ["Si", 0.6667, 0.6667, 0.1667], ["Si", 0.8333, 0.0, 0.1667], ["Si", 0.6667, 0.1667, 0.1667], ["Si", 0.8333, 0.5, 0.1667], ["Si", 0.0, 0.8333, 0.1667], ["Si", 0.0, 0.3333, 0.1667], ["C", 1.0, 0.5, 0.1805], ["C", 0.1667, 0.8333, 0.1805], ["C", 0.0, 0.0, 0.1805], ["C", 0.1667, 0.3333, 0.1805], ["C", 0.3333, 0.6667, 0.1805], ["C", 0.3333, 0.1667, 0.1805], ["C", 0.5, 0.5, 0.1805], ["C", 0.6667, 0.8333, 0.1805], ["C", 0.5, 1.0, 0.1805], ["C", 0.6667, 0.3333, 0.1805], ["C", 0.8333, 0.6667, 0.1805], ["C", 0.8333, 0.1667, 0.1805], ["Si", 1.0, 0.5, 0.2223], ["Si", 0.1667, 0.8333, 0.2223], ["Si", 0.0, 0.0, 0.2223], ["Si", 0.1667, 0.3333, 0.2223], ["Si", 0.3333, 0.6667, 0.2223], ["Si", 0.3333, 0.1667, 0.2223], ["Si", 0.5, 0.5, 0.2223], ["Si", 0.6667, 0.8333, 0.2223], ["Si", 0.5, 1.0, 0.2223], ["Si", 0.6667, 0.3333, 0.2223], ["Si", 0.8333, 0.6667, 0.2223], ["Si", 0.8333, 0.1667, 0.2223], ["C", 0.1667, 0.6667, 0.2362], ["C", 0.3333, 0.0, 0.2362], ["C", 0.1667, 0.1667, 0.2362], ["C", 0.3333, 0.5, 0.2362], ["C", 0.5, 0.8333, 0.2362], ["C", 0.5, 0.3333, 0.2362], ["C", 0.6667, 0.6667, 0.2362], ["C", 0.8333, 0.0, 0.2362], ["C", 0.6667, 0.1667, 0.2362], ["C", 0.8333, 0.5, 0.2362], ["C", 0.0, 0.8333, 0.2362], ["C", 0.0, 0.3333, 0.2362], ["H", 0.1667, 0.6667, 0.2598], ["H", 0.3333, 0.0, 0.2598], ["H", 0.1667, 0.1667, 0.2598], ["H", 0.3333, 0.5, 0.2598], ["H", 0.5, 0.8333, 0.2598], ["H", 0.5, 0.3333, 0.2598], ["H", 0.6667, 0.6667, 0.2598], ["H", 0.8333, 0.0, 0.2598], ["H", 0.6667, 0.1667, 0.2598], ["H", 0.8333, 0.5, 0.2598], ["H", 0.0, 0.8333, 0.2598], ["H", 0.0, 0.3333, 0.2598], ["O", 0.6993, 0.4734, 0.8881], ["O", 0.2858, 0.6082, 0.7442], ["O", 0.2615, 0.9434, 0.8043], ["Al", 0.761, 0.0176, 0.7133], ["Al", 0.1272, 0.7559, 0.8112], ["Al", 0.8552, 0.0636, 0.871], ["O", 0.0178, 0.351, 0.8204], ["O", 0.4778, 0.9988, 0.7547], ["Al", 0.375, 0.3625, 0.8281], ["O", 0.9695, 0.454, 0.6425], ["O", 0.6019, 0.6736, 0.8902], ["O", 0.9506, 0.9849, 0.8538], ["Al", 0.6581, 0.1372, 0.7614], ["Al", 0.8182, 0.9002, 0.8232], ["O", 0.4634, 0.0115, 0.8514], ["O", 0.3204, 0.6628, 0.9639], ["O", 0.5057, 0.9938, 0.6403], ["Al", 0.3452, 0.6313, 0.8147], ["Ca", 0.5111, 0.8001, 0.7547], ["O", 0.3337, 0.1558, 0.9647], ["O", 0.0373, 0.2403, 0.8751], ["O", 0.7216, 0.984, 0.8426], ["O", 0.7155, 0.2989, 0.8504], ["O", 0.794, 0.2854, 0.9122], ["Al", 0.5075, 0.6534, 0.6616], ["O", 0.4015, 0.6427, 0.6929], ["O", 0.2457, 0.079, 0.8665], ["Al", 0.8313, 0.4879, 0.6581], ["Al", 0.2901, 0.975, 0.8433], ["Al", 0.5718, 0.9879, 0.8255], ["O", 0.4714, 0.494, 0.6403], ["O", 0.0124, 0.9903, 0.6423], ["O", 0.4856, 0.813, 0.8082], ["Ca", 0.5687, 0.8462, 0.9203], ["O", 0.0224, 0.5312, 0.9631], ["O", 0.8012, 0.1697, 0.9638], ["Al", 0.1614, 0.9867, 0.6579], ["Al", 0.2667, 0.4958, 0.7128], ["Al", 0.4117, 0.5477, 0.88], ["O", 0.6423, 0.1477, 0.8002], ["O", 0.66, 0.3254, 0.9645], ["O", 0.8886, 0.19, 0.6986], ["Al", 0.0643, 0.6989, 0.883], ["Ca", 0.8805, 0.8595, 0.9319], ["Al", 0.6466, 0.3059, 0.8161], ["O", 0.0914, 0.4316, 0.6962], ["O", 0.9233, 0.0474, 0.7973], ["O", 0.3179, 0.1504, 0.6435], ["O", 0.9836, 0.5134, 0.7439], ["Ca", 0.4785, 0.3906, 0.7672], ["O", 0.0278, 0.0012, 0.7413], ["O", 0.6527, 0.5159, 0.7353], ["O", 0.8032, 0.0058, 0.9068], ["Al", 0.1834, 0.1903, 0.7416], ["Ca", 0.657, 0.4962, 0.9364], ["O", 0.6974, 0.4638, 0.7949], ["O", 0.4657, 0.2683, 0.8202], ["Al", 0.8082, 0.3911, 0.8814], ["O", 0.8265, 0.1557, 0.642], ["O", 0.9974, 0.5057, 0.8736], ["O", 0.1885, 0.2338, 0.824], ["O", 0.2965, 0.3424, 0.717], ["Ca", 0.4919, 0.2285, 0.8754], ["Al", 0.3678, 0.0299, 0.9481], ["O", 0.6661, 0.8282, 0.9616], ["Al", 0.3177, 0.9925, 0.7665], ["Al", 0.7264, 0.6809, 0.714], ["Al", 0.8604, 0.95, 0.7624], ["Al", 0.9209, 0.3596, 0.7174], ["O", 0.1971, 0.6478, 0.7972], ["O", 0.4033, 0.3923, 0.8663], ["O", 0.2835, 0.5596, 0.8527], ["O", 0.6651, 0.3481, 0.6426], ["O", 0.3609, 0.6758, 0.6403], ["Al", 0.1249, 0.1362, 0.8567], ["Al", 0.1694, 0.6831, 0.9472], ["O", 0.2089, 0.855, 0.964], ["Ca", 0.9756, 0.2247, 0.9307], ["O", 0.6096, 0.9615, 0.6917], ["O", 0.1802, 0.823, 0.7491], ["O", 0.1369, 0.3178, 0.642], ["Al", 0.151, 0.6384, 0.7581], ["O", 0.1743, 0.3535, 0.9637], ["O", 0.8303, 0.6708, 0.9627], ["O", 0.7472, 0.2956, 0.7407], ["O", 0.4062, 0.5081, 0.8043], ["O", 0.9671, 0.7087, 0.7958], ["O", 0.0042, 0.034, 0.9625], ["O", 0.7591, 0.7919, 0.7863], ["O", 0.7469, 0.8482, 0.7267], ["Al", 0.8141, 0.5042, 0.7326], ["O", 0.7612, 0.7085, 0.8373], ["O", 0.1182, 0.2775, 0.7638], ["O", 0.1794, 0.8435, 0.6413], ["O", 0.8554, 0.647, 0.6418], ["O", 0.4815, 0.5028, 0.9644], ["Al", 0.9992, 0.3095, 0.6643], ["O", 0.9019, 0.7048, 0.7215], ["Al", 0.0676, 0.8662, 0.7254], ["Al", 0.0864, 0.4189, 0.8546], ["Al", 0.7887, 0.6495, 0.8016], ["Ca", 0.4756, 0.3585, 0.6776], ["O", 0.6315, 0.6184, 0.6821], ["Al", 0.7464, 0.6511, 0.8745], ["Ca", 0.3339, 0.8143, 0.6752], ["O", 0.4962, 0.116, 0.9197], ["O", 0.8335, 0.4455, 0.6951], ["O", 0.754, 0.0444, 0.7524], ["O", 0.3305, 0.5385, 0.9133], ["O", 0.1862, 0.7362, 0.9115], ["O", 0.5082, 0.0095, 0.9657], ["Al", 0.6687, 0.1931, 0.9413], ["Al", 0.055, 0.2368, 0.7995], ["O", 0.1746, 0.9508, 0.6946], ["Al", 0.3295, 0.505, 0.9497], ["Al", 0.6605, 0.0005, 0.6552], ["O", 0.6507, 0.8338, 0.6417], ["O", 0.1524, 0.7881, 0.8498], ["O", 0.9202, 0.7332, 0.8923], ["O", 0.3153, 0.1498, 0.7559]]}, "structure_after_r2scan": {"lattice_angstrom": [[9.228, 5.328, 0.0], [-9.228, 5.328, 0.0], [0.0, 0.0, 45.305]], "sites_fractional": [["Si", 0.9964, 0.4899, 0.605], ["Si", 0.1672, 0.8296, 0.605], ["Si", 0.0016, 0.9958, 0.6062], ["Si", 0.163, 0.3279, 0.6058], ["Si", 0.3368, 0.6643, 0.6049], ["Si", 0.3307, 0.1625, 0.606], ["Si", 0.4936, 0.4955, 0.6045], ["Si", 0.6645, 0.8292, 0.6044], ["Si", 0.4983, 0.9966, 0.604], ["Si", 0.6639, 0.3324, 0.6058], ["Si", 0.8378, 0.662, 0.6062], ["Si", 0.833, 0.1639, 0.6041], ["C", 0.1651, 0.6608, 0.5927], ["C", 0.3329, 0.9977, 0.591], ["C", 0.1659, 0.1638, 0.5916], ["C", 0.3288, 0.4953, 0.5906], ["C", 0.5005, 0.8317, 0.5899], ["C", 0.497, 0.3295, 0.592], ["C", 0.6674, 0.6629, 0.5925], ["C", 0.8335, 0.9963, 0.5921], ["C", 0.666, 0.1658, 0.5916], ["C", 0.8327, 0.495, 0.591], ["C", 0.0001, 0.8298, 0.5913], ["C", 0.9983, 0.3281, 0.5906], ["Si", 0.166, 0.6653, 0.5499], ["Si", 0.3332, 0.9999, 0.5495], ["Si", 0.1668, 0.1663, 0.5498], ["Si", 0.332, 0.4988, 0.5494], ["Si", 0.5, 0.833, 0.549], ["Si", 0.4991, 0.3323, 0.5498], ["Si", 0.6671, 0.6662, 0.5499], ["Si", 0.8336, 0.9992, 0.5497], ["Si", 0.6667, 0.167, 0.5495], ["Si", 0.8333, 0.4991, 0.5495], ["Si", 1.0, 0.8327, 0.5497], ["Si", 0.9997, 0.3324, 0.5492], ["C", 0.1667, 0.5, 0.5355], ["C", 0.3333, 0.8333, 0.5355], ["C", 0.1667, 1.0, 0.5355], ["C", 0.3333, 0.3333, 0.5355], ["C", 0.5, 0.6667, 0.5355], ["C", 0.5, 0.1667, 0.5355], ["C", 0.6667, 0.5, 0.5355], ["C", 0.8333, 0.8333, 0.5355], ["C", 0.6667, 1.0, 0.5355], ["C", 0.8333, 0.3333, 0.5355], ["C", 0.0, 0.6667, 0.5355], ["C", 0.0, 0.1667, 0.5355], ["Si", 0.1667, 0.5, 0.4937], ["Si", 0.3333, 0.8333, 0.4937], ["Si", 0.1667, 1.0, 0.4937], ["Si", 0.3333, 0.3333, 0.4937], ["Si", 0.5, 0.6667, 0.4937], ["Si", 0.5, 0.1667, 0.4937], ["Si", 0.6667, 0.5, 0.4937], ["Si", 0.8333, 0.8333, 0.4937], ["Si", 0.6667, 1.0, 0.4937], ["Si", 0.8333, 0.3333, 0.4937], ["Si", 0.0, 0.6667, 0.4937], ["Si", 0.0, 0.1667, 0.4937], ["C", 0.1667, 0.6667, 0.4798], ["C", 0.3333, 0.0, 0.4798], ["C", 0.1667, 0.1667, 0.4798], ["C", 0.3333, 0.5, 0.4798], ["C", 0.5, 0.8333, 0.4798], ["C", 0.5, 0.3333, 0.4798], ["C", 0.6667, 0.6667, 0.4798], ["C", 0.8333, 0.0, 0.4798], ["C", 0.6667, 0.1667, 0.4798], ["C", 0.8333, 0.5, 0.4798], ["C", 0.0, 0.8333, 0.4798], ["C", 0.0, 0.3333, 0.4798], ["Si", 0.1667, 0.6667, 0.4381], ["Si", 0.3333, 0.0, 0.4381], ["Si", 0.1667, 0.1667, 0.4381], ["Si", 0.3333, 0.5, 0.4381], ["Si", 0.5, 0.8333, 0.4381], ["Si", 0.5, 0.3333, 0.4381], ["Si", 0.6667, 0.6667, 0.4381], ["Si", 0.8333, 0.0, 0.4381], ["Si", 0.6667, 0.1667, 0.4381], ["Si", 0.8333, 0.5, 0.4381], ["Si", 0.0, 0.8333, 0.4381], ["Si", 0.0, 0.3333, 0.4381], ["C", 1.0, 0.5, 0.4244], ["C", 0.1667, 0.8333, 0.4244], ["C", 0.0, 0.0, 0.4244], ["C", 0.1667, 0.3333, 0.4244], ["C", 0.3333, 0.6667, 0.4244], ["C", 0.3333, 0.1667, 0.4244], ["C", 0.5, 0.5, 0.4244], ["C", 0.6667, 0.8333, 0.4244], ["C", 0.5, 1.0, 0.4244], ["C", 0.6667, 0.3333, 0.4244], ["C", 0.8333, 0.6667, 0.4244], ["C", 0.8333, 0.1667, 0.4244], ["Si", 1.0, 0.5, 0.3826], ["Si", 0.1667, 0.8333, 0.3826], ["Si", 0.0, 0.0, 0.3826], ["Si", 0.1667, 0.3333, 0.3826], ["Si", 0.3333, 0.6667, 0.3826], ["Si", 0.3333, 0.1667, 0.3826], ["Si", 0.5, 0.5, 0.3826], ["Si", 0.6667, 0.8333, 0.3826], ["Si", 0.5, 1.0, 0.3826], ["Si", 0.6667, 0.3333, 0.3826], ["Si", 0.8333, 0.6667, 0.3826], ["Si", 0.8333, 0.1667, 0.3826], ["C", 0.1667, 0.6667, 0.3687], ["C", 0.3333, 0.0, 0.3687], ["C", 0.1667, 0.1667, 0.3687], ["C", 0.3333, 0.5, 0.3687], ["C", 0.5, 0.8333, 0.3687], ["C", 0.5, 0.3333, 0.3687], ["C", 0.6667, 0.6667, 0.3687], ["C", 0.8333, 0.0, 0.3687], ["C", 0.6667, 0.1667, 0.3687], ["C", 0.8333, 0.5, 0.3687], ["C", 0.0, 0.8333, 0.3687], ["C", 0.0, 0.3333, 0.3687], ["H", 0.1667, 0.6667, 0.345], ["H", 0.3333, 0.0, 0.345], ["H", 0.1667, 0.1667, 0.345], ["H", 0.3333, 0.5, 0.345], ["H", 0.5, 0.8333, 0.345], ["H", 0.5, 0.3333, 0.345], ["H", 0.6667, 0.6667, 0.345], ["H", 0.8333, 0.0, 0.345], ["H", 0.6667, 0.1667, 0.345], ["H", 0.8333, 0.5, 0.345], ["H", 0.0, 0.8333, 0.345], ["H", 0.0, 0.3333, 0.345], ["Si", 0.0013, 0.5054, 0.9988], ["Si", 0.173, 0.8421, 0.001], ["Si", 0.0012, 0.0097, 0.9975], ["Si", 0.1652, 0.3354, 0.9999], ["Si", 0.3333, 0.671, 0.0016], ["Si", 0.3331, 0.1694, 0.0], ["Si", 0.4996, 0.5031, 0.0008], ["Si", 0.6685, 0.8339, 0.9972], ["Si", 0.5039, 0.0029, 0.0022], ["Si", 0.6662, 0.3344, 0.0006], ["Si", 0.8339, 0.6693, 0.9983], ["Si", 0.8268, 0.1669, 0.9996], ["C", 0.1673, 0.6715, 0.0141], ["C", 0.3367, 0.0047, 0.0149], ["C", 0.1677, 0.171, 0.0135], ["C", 0.3323, 0.5031, 0.014], ["C", 0.5022, 0.8345, 0.0134], ["C", 0.5, 0.3365, 0.0136], ["C", 0.6677, 0.6688, 0.0132], ["C", 0.832, 0.002, 0.0127], ["C", 0.6662, 0.1696, 0.0152], ["C", 0.8343, 0.5027, 0.013], ["C", 0.0023, 0.8392, 0.0117], ["C", 0.998, 0.3353, 0.0125], ["Si", 0.1664, 0.6674, 0.0558], ["Si", 0.3337, 0.0008, 0.0561], ["Si", 0.1664, 0.1672, 0.0552], ["Si", 0.3331, 0.5003, 0.0558], ["Si", 0.5009, 0.8333, 0.0555], ["Si", 0.5, 0.3338, 0.0555], ["Si", 0.6671, 0.6672, 0.055], ["Si", 0.8329, 0.9999, 0.0547], ["Si", 0.6668, 0.1672, 0.0562], ["Si", 0.8335, 0.5004, 0.0551], ["Si", 0.0001, 0.8345, 0.0546], ["Si", 0.9992, 0.3332, 0.055], ["C", 0.1667, 0.5, 0.0694], ["C", 0.3333, 0.8333, 0.0694], ["C", 0.1667, 1.0, 0.0694], ["C", 0.3333, 0.3333, 0.0694], ["C", 0.5, 0.6667, 0.0694], ["C", 0.5, 0.1667, 0.0694], ["C", 0.6667, 0.5, 0.0694], ["C", 0.8333, 0.8333, 0.0694], ["C", 0.6667, 1.0, 0.0694], ["C", 0.8333, 0.3333, 0.0694], ["C", 0.0, 0.6667, 0.0694], ["C", 0.0, 0.1667, 0.0694], ["Si", 0.1667, 0.5, 0.1112], ["Si", 0.3333, 0.8333, 0.1112], ["Si", 0.1667, 1.0, 0.1112], ["Si", 0.3333, 0.3333, 0.1112], ["Si", 0.5, 0.6667, 0.1112], ["Si", 0.5, 0.1667, 0.1112], ["Si", 0.6667, 0.5, 0.1112], ["Si", 0.8333, 0.8333, 0.1112], ["Si", 0.6667, 1.0, 0.1112], ["Si", 0.8333, 0.3333, 0.1112], ["Si", 0.0, 0.6667, 0.1112], ["Si", 0.0, 0.1667, 0.1112], ["C", 0.1667, 0.6667, 0.1251], ["C", 0.3333, 0.0, 0.1251], ["C", 0.1667, 0.1667, 0.1251], ["C", 0.3333, 0.5, 0.1251], ["C", 0.5, 0.8333, 0.1251], ["C", 0.5, 0.3333, 0.1251], ["C", 0.6667, 0.6667, 0.1251], ["C", 0.8333, 0.0, 0.1251], ["C", 0.6667, 0.1667, 0.1251], ["C", 0.8333, 0.5, 0.1251], ["C", 0.0, 0.8333, 0.1251], ["C", 0.0, 0.3333, 0.1251], ["Si", 0.1667, 0.6667, 0.1667], ["Si", 0.3333, 0.0, 0.1667], ["Si", 0.1667, 0.1667, 0.1667], ["Si", 0.3333, 0.5, 0.1667], ["Si", 0.5, 0.8333, 0.1667], ["Si", 0.5, 0.3333, 0.1667], ["Si", 0.6667, 0.6667, 0.1667], ["Si", 0.8333, 0.0, 0.1667], ["Si", 0.6667, 0.1667, 0.1667], ["Si", 0.8333, 0.5, 0.1667], ["Si", 0.0, 0.8333, 0.1667], ["Si", 0.0, 0.3333, 0.1667], ["C", 1.0, 0.5, 0.1805], ["C", 0.1667, 0.8333, 0.1805], ["C", 0.0, 0.0, 0.1805], ["C", 0.1667, 0.3333, 0.1805], ["C", 0.3333, 0.6667, 0.1805], ["C", 0.3333, 0.1667, 0.1805], ["C", 0.5, 0.5, 0.1805], ["C", 0.6667, 0.8333, 0.1805], ["C", 0.5, 1.0, 0.1805], ["C", 0.6667, 0.3333, 0.1805], ["C", 0.8333, 0.6667, 0.1805], ["C", 0.8333, 0.1667, 0.1805], ["Si", 1.0, 0.5, 0.2223], ["Si", 0.1667, 0.8333, 0.2223], ["Si", 0.0, 0.0, 0.2223], ["Si", 0.1667, 0.3333, 0.2223], ["Si", 0.3333, 0.6667, 0.2223], ["Si", 0.3333, 0.1667, 0.2223], ["Si", 0.5, 0.5, 0.2223], ["Si", 0.6667, 0.8333, 0.2223], ["Si", 0.5, 1.0, 0.2223], ["Si", 0.6667, 0.3333, 0.2223], ["Si", 0.8333, 0.6667, 0.2223], ["Si", 0.8333, 0.1667, 0.2223], ["C", 0.1667, 0.6667, 0.2362], ["C", 0.3333, 0.0, 0.2362], ["C", 0.1667, 0.1667, 0.2362], ["C", 0.3333, 0.5, 0.2362], ["C", 0.5, 0.8333, 0.2362], ["C", 0.5, 0.3333, 0.2362], ["C", 0.6667, 0.6667, 0.2362], ["C", 0.8333, 0.0, 0.2362], ["C", 0.6667, 0.1667, 0.2362], ["C", 0.8333, 0.5, 0.2362], ["C", 0.0, 0.8333, 0.2362], ["C", 0.0, 0.3333, 0.2362], ["H", 0.1667, 0.6667, 0.2598], ["H", 0.3333, 0.0, 0.2598], ["H", 0.1667, 0.1667, 0.2598], ["H", 0.3333, 0.5, 0.2598], ["H", 0.5, 0.8333, 0.2598], ["H", 0.5, 0.3333, 0.2598], ["H", 0.6667, 0.6667, 0.2598], ["H", 0.8333, 0.0, 0.2598], ["H", 0.6667, 0.1667, 0.2598], ["H", 0.8333, 0.5, 0.2598], ["H", 0.0, 0.8333, 0.2598], ["H", 0.0, 0.3333, 0.2598], ["O", 0.7026, 0.4708, 0.8879], ["O", 0.2916, 0.6068, 0.7441], ["O", 0.2666, 0.9407, 0.8038], ["Al", 0.7694, 0.0189, 0.713], ["Al", 0.1321, 0.7533, 0.8108], ["Al", 0.8589, 0.0599, 0.8704], ["O", 0.0243, 0.3495, 0.8201], ["O", 0.4862, 0.0018, 0.7542], ["Al", 0.3795, 0.3578, 0.8277], ["O", 0.9721, 0.4553, 0.642], ["O", 0.6049, 0.6706, 0.8891], ["O", 0.956, 0.9834, 0.8533], ["Al", 0.667, 0.138, 0.7613], ["Al", 0.8252, 0.8976, 0.8226], ["O", 0.4676, 0.0061, 0.8506], ["O", 0.3204, 0.6606, 0.9636], ["O", 0.5098, 0.9957, 0.6403], ["Al", 0.3517, 0.629, 0.8137], ["Ca", 0.516, 0.8008, 0.752], ["O", 0.3322, 0.1534, 0.9643], ["O", 0.0417, 0.2378, 0.8746], ["O", 0.7262, 0.9794, 0.8419], ["O", 0.7208, 0.2946, 0.8507], ["O", 0.7943, 0.2812, 0.9124], ["Al", 0.5111, 0.6542, 0.6618], ["O", 0.4056, 0.6455, 0.693], ["O", 0.2503, 0.076, 0.8659], ["Al", 0.8337, 0.4882, 0.6578], ["Al", 0.2949, 0.9716, 0.8429], ["Al", 0.5767, 0.9835, 0.8247], ["O", 0.475, 0.4965, 0.64], ["O", 0.0159, 0.991, 0.642], ["O", 0.4919, 0.8103, 0.8068], ["Ca", 0.5705, 0.8414, 0.9198], ["O", 0.0228, 0.5309, 0.9629], ["O", 0.8017, 0.1679, 0.9637], ["Al", 0.1655, 0.9886, 0.6575], ["Al", 0.2718, 0.4957, 0.7125], ["Al", 0.4146, 0.5444, 0.8794], ["O", 0.6486, 0.1451, 0.8001], ["O", 0.6603, 0.3241, 0.9644], ["O", 0.8943, 0.1906, 0.698], ["Al", 0.0682, 0.6968, 0.8826], ["Ca", 0.8795, 0.8549, 0.9321], ["Al", 0.6531, 0.3027, 0.8164], ["O", 0.0974, 0.432, 0.6956], ["O", 0.9295, 0.0459, 0.7968], ["O", 0.3208, 0.1512, 0.6428], ["O", 0.9933, 0.5164, 0.7426], ["Ca", 0.491, 0.3935, 0.7669], ["O", 0.0373, 0.002, 0.741], ["O", 0.6692, 0.5251, 0.7363], ["O", 0.8051, 0.0018, 0.9062], ["Al", 0.1919, 0.1921, 0.7416], ["Ca", 0.6564, 0.4928, 0.9361], ["O", 0.7043, 0.4605, 0.7953], ["O", 0.472, 0.2645, 0.8205], ["Al", 0.8118, 0.3881, 0.8817], ["O", 0.8288, 0.1568, 0.6417], ["O", 0.0008, 0.5033, 0.8734], ["O", 0.1934, 0.2295, 0.8233], ["O", 0.3025, 0.3429, 0.7165], ["Ca", 0.4963, 0.2254, 0.8751], ["Al", 0.3683, 0.0286, 0.9479], ["O", 0.6663, 0.8263, 0.9614], ["Al", 0.3256, 0.994, 0.7663], ["Al", 0.7375, 0.6836, 0.7132], ["Al", 0.8686, 0.9494, 0.762], ["Al", 0.9275, 0.3592, 0.7171], ["O", 0.2038, 0.6472, 0.7967], ["O", 0.4043, 0.3879, 0.866], ["O", 0.2885, 0.5582, 0.852], ["O", 0.6675, 0.3488, 0.6423], ["O", 0.3633, 0.676, 0.6403], ["Al", 0.1301, 0.1345, 0.8564], ["Al", 0.1702, 0.6817, 0.9471], ["O", 0.2096, 0.8533, 0.9637], ["Ca", 0.9748, 0.2173, 0.931], ["O", 0.6162, 0.9618, 0.6919], ["O", 0.1897, 0.8247, 0.7483], ["O", 0.1401, 0.319, 0.6415], ["Al", 0.1585, 0.6398, 0.7577], ["O", 0.1747, 0.352, 0.9633], ["O", 0.8287, 0.6671, 0.9625], ["O", 0.7577, 0.2967, 0.7407], ["O", 0.4112, 0.5036, 0.804], ["O", 0.9737, 0.7046, 0.7944], ["O", 0.003, 0.0306, 0.9621], ["O", 0.7685, 0.7903, 0.7856], ["O", 0.7598, 0.8517, 0.7257], ["Al", 0.8255, 0.5079, 0.7319], ["O", 0.7699, 0.7067, 0.8368], ["O", 0.1222, 0.2763, 0.7633], ["O", 0.1815, 0.8443, 0.6411], ["O", 0.8565, 0.6468, 0.6415], ["O", 0.4817, 0.5004, 0.9641], ["Al", 0.0033, 0.3117, 0.6637], ["O", 0.9143, 0.7075, 0.719], ["Al", 0.0775, 0.8688, 0.7248], ["Al", 0.0908, 0.4173, 0.8543], ["Al", 0.7958, 0.6471, 0.801], ["Ca", 0.477, 0.355, 0.6757], ["O", 0.6322, 0.6156, 0.6827], ["Al", 0.7507, 0.6483, 0.874], ["Ca", 0.3363, 0.8152, 0.6743], ["O", 0.4965, 0.1152, 0.9195], ["O", 0.839, 0.4446, 0.6946], ["O", 0.761, 0.0435, 0.7521], ["O", 0.3353, 0.5362, 0.913], ["O", 0.19, 0.7346, 0.9113], ["O", 0.5096, 0.0103, 0.9655], ["Al", 0.6684, 0.1907, 0.9416], ["Al", 0.0606, 0.2355, 0.7991], ["O", 0.1847, 0.9561, 0.6942], ["Al", 0.3301, 0.5036, 0.9495], ["Al", 0.6643, 0.0017, 0.6553], ["O", 0.6534, 0.8347, 0.6417], ["O", 0.1553, 0.785, 0.8493], ["O", 0.9239, 0.7303, 0.8919], ["O", 0.3241, 0.1526, 0.7561]]}, "definitions": "The barrier for holes is the channel's valence edge less the insulator's, and that for electrons is the insulator's conduction edge less the channel's. By our own rule, the glass's valence edge passes over one filled level for every 20 anions, which in oxides usually puts it 0.2 to 0.7 eV under the highest, and with nitrogen can put it further. Its conduction edge passes over up to as many empty levels that are spread over fewer than ten atoms.", "run_times": ["r²SCAN and HSE06 on the channel's crystal (8 atoms): 8 s on 16 vCPUs (Intel Xeon).", "melt, quench and vibrations of the glass with PET-MAD, 6 runs (120 atoms): 2,624 to 3,227 s each on 4 vCPUs (AMD EPYC).", "r²SCAN relaxation of the glass in the DFT code, 6 runs (120 atoms): 98 to 275 s each on 16 vCPUs (AMD EPYC).", "levels of the glass in the DFT code, once with HSE06 and twice with dielectric-dependent PBE0, 6 runs (120 atoms): 168 to 495 s each on 16 vCPUs (AMD EPYC, Intel Xeon).", "melt and quench of the insulator on the channel with PET-MAD, 10 runs (288 atoms): 1,172 to 2,865 s each on 16 vCPUs (AMD EPYC).", "r²SCAN relaxation of the stack in the DFT code, 10 runs (384 atoms): 182 to 597 s each on 16 vCPUs (Intel Xeon)."]}